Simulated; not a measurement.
{"formula": "RuIrO4", "space_group": "I4_1md", "property": "vacancy", "of": {"defect": "Ru vacancy", "charge": 0}, "method": {"name": "r²SCAN supercell, relaxed in a fixed cell", "program": "dft", "known_error": "In 25 pure metals the vacancy's energy was 0.3 eV from the measured one on average and up to 1.1 eV off; no alloy or metallic compound was checked, and of magnetic compounds only two oxides, whose O vacancies were 0.3 and 0.9 eV too high."}, "notes": ["It is in an antiferromagnetic supercell of 96 atoms that repeats every 11.0 Å.", "In the compound the chemical potential of Ru is at most its element's, and wherever it is lower, the vacancy costs less by as much.", "The values leave out spin–orbit coupling.", "The remaining notes are on the crystal's structure and ground state.", "Without a U, r²SCAN can turn an insulating oxide or halide with moments into a metal.", "The magnetic orders were compared without spin–orbit coupling, which is strong on Ru, and can change which is lowest.", "r²SCAN can give a metal moments that are too large, or that the real one lacks, and can choose the wrong order."], "structure": {"cell": {"a": 6.344, "c": 6.286}, "sites": [["Ru", "4a", 0, 0, 0], ["Ir", "4a", 0, 0, 0.4986], ["O", "8b", 0, 0.1926, 0.7502], ["O", "8b", 0, 0.1926, 0.2484]], "relaxed_in": "r²SCAN", "starting_structure": "a calculated one from the Open Quantum Materials Database"}, "values": {"formation_energy_with_its_atom_put_in_its_element_eV": 4.92, "the_same_with_no_atom_moved_eV": 6.17, "element_as": "hcp Ru (space group P6_3/mmc)", "change_of_net_moment_muB": 2.5}, "ground_state": {"method": "r²SCAN", "program": "dft", "energy_above_hull_meV_per_atom": 0, "magnetic_order": "antiferromagnetic"}, "notes_on_the_results": {"notes": ["Relaxing moves the nearest atoms: 6 O by 0.12 Å outwards on average.", "A learned potential (PET-OMat) gave DFT its first guess, and found no other low minimum by pushing the atoms around this vacancy.", "The remaining notes are on the crystal's structure and ground state.", "Spin–orbit coupling takes the ground state's density of states at the Fermi level from 0.23 to 0.28 per eV per atom."]}, "run_times": {"this_property": ["The learned potential PET-OMat, relaxations of a supercell with a vacancy (95 atoms, 1 defect position): 71 s on 16 vCPUs (AMD EPYC).", "r²SCAN relaxation in a fixed cell, 2 runs (3×3×3 k-mesh, spin-polarised): 2.5 min (96 atoms, 5 steps) and 3.1 min (95 atoms, 6 steps) on 16 vCPUs (AMD EPYC).", "r²SCAN single point, 3 runs (spin-polarised): from 35 s (12 atoms, 1,536 k-points) to 8.5 min (95 atoms, 192 k-points) on 16 vCPUs (AMD EPYC), summing to 11 min.", "r²SCAN single point (12 atoms, 6×6×6 k-mesh, spin-polarised): 29 s on 4 vCPUs (AMD EPYC).", "Together these used 4.8 vCPU-hours.", "Its runs, timed or not, include those on the perfect crystal, but not any shared ones behind its element's energy."]}}